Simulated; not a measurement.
{"material": "amorphous Zn₅₄Ga₄₆ oxide", "nominal_atomic_percent": {"Ga": 20.63, "O": 55.16, "Zn": 24.22}, "how_its_cells_were_made": "The learned potential PET-MAD-S 1.6 cooled 6 melts of about 97 atoms (starting temperature 2800 to 3300 K) at 63 to 180 K/ps, with its pressure corrected to DFT's, to 45% of their starting temperature, and then to 300 K in a few ps. VASP, in r²SCAN+rVV10 without spin, then relaxed each glass's atoms and volume at 0 K. Springs kept the hot anions from pairing. So fast a quench leaves more disorder than a real glass has, and the composition may really crystallise or unmix.", "cell": "Number 3 of 6. One cell's values scatter about the glass's.", "atoms_in_the_cell": {"Ga": 20, "O": 53, "Zn": 23}, "structure": {"method": "A learned potential's quench, last relaxed in r²SCAN+rVV10 by our DFT code.", "cubic_cell_side_angstrom": 10.523, "positions_angstrom": {"Ga": [[5.53, 5.23, 1.22], [0.28, 7.64, 0.52], [2.33, 0.68, 7.22], [7.29, 8.77, 8.4], [1.54, 4.05, 7.62], [9.99, 6.19, 8.53], [3.79, 3.93, 4.8], [10.41, 6.2, 3.27], [8.43, 0.73, 10.45], [4.43, 7.44, 7.7], [0.51, 4.46, 0.47], [6.05, 2.99, 9.89], [8.06, 0.97, 4.79], [6.91, 5.53, 8.6], [3.8, 0.08, 9.93], [0.48, 0.63, 4.7], [1.58, 6.51, 5.8], [7.6, 4.07, 3.46], [6.52, 9.09, 5.87], [7.3, 8.25, 0.6]], "O": [[6.77, 6.64, 1.65], [10.43, 3.43, 7.07], [7.06, 7.29, 9.46], [7.13, 1.95, 0.42], [4.48, 3.91, 0.03], [4.63, 5.41, 4.23], [5.0, 2.78, 5.68], [6.29, 3.54, 8.13], [7.06, 9.25, 2.2], [1.02, 5.87, 7.6], [1.84, 4.28, 9.65], [9.28, 7.62, 3.8], [0.07, 7.8, 9.23], [6.1, 3.94, 2.42], [4.68, 1.03, 2.76], [9.83, 1.17, 9.35], [8.15, 1.68, 6.45], [9.64, 5.15, 10.02], [3.29, 7.41, 6.26], [3.94, 6.24, 1.29], [1.69, 7.01, 3.84], [6.34, 7.62, 4.88], [3.88, 8.62, 3.35], [7.55, 9.76, 9.91], [7.8, 2.16, 3.36], [0.66, 0.6, 6.52], [5.51, 5.98, 7.46], [0.48, 2.85, 1.24], [6.43, 0.07, 4.87], [1.68, 8.67, 1.02], [2.65, 3.01, 3.72], [10.31, 2.27, 4.28], [9.02, 4.88, 2.61], [2.46, 4.57, 5.98], [1.64, 0.1, 3.43], [4.78, 1.53, 9.26], [8.15, 9.0, 6.8], [3.51, 0.21, 5.89], [0.7, 6.03, 1.5], [2.6, 10.01, 8.6], [2.57, 1.11, 0.5], [5.58, 8.92, 7.51], [0.8, 8.19, 6.28], [7.47, 4.57, 5.22], [4.7, 9.4, 0.41], [2.61, 2.45, 7.88], [9.11, 7.92, 1.12], [6.84, 4.77, 10.33], [8.47, 5.82, 7.58], [0.1, 5.35, 4.92], [3.3, 7.22, 9.14], [9.55, 0.46, 1.43], [9.36, 10.22, 4.4]], "Zn": [[4.57, 2.52, 7.56], [6.2, 1.98, 2.13], [9.78, 1.66, 7.51], [3.43, 7.98, 0.49], [1.89, 8.8, 2.93], [6.91, 3.08, 6.38], [4.74, 1.08, 4.71], [0.64, 1.08, 0.25], [5.17, 9.68, 2.36], [3.38, 8.98, 5.19], [9.61, 8.5, 5.58], [8.35, 5.59, 0.89], [5.93, 5.89, 5.57], [1.04, 3.62, 4.7], [3.01, 2.71, 10.02], [2.74, 1.49, 2.51], [3.59, 6.64, 3.24], [9.1, 9.41, 2.55], [9.67, 2.21, 2.46], [7.35, 7.5, 3.3], [1.58, 8.33, 8.1], [9.25, 4.7, 6.16], [3.32, 5.49, 10.01]]}}, "density": {"method": "The volume that VASP's r²SCAN+rVV10 gave after the learned potential's quench.", "known_error": "It was 4% from the measured density (root mean square) in 45 oxide glasses and dense films.", "g_per_cm3": 5.34}, "thermal_conductivity": {"method": "Calculated by the harmonic theory of Allen and Feldman, in r²SCAN+rVV10 without spin, by our plane-wave PAW DFT code. That relaxed the cell's atoms again at its volume, to 0.003 eV/Å, and found its force constants by perturbation theory, at 500 eV and Γ. They were interpolated to 4×4×4 wavevectors, with the long-ranged forces of the Born charges. A mode's diffusivity sums its couplings to the others by the heat flux, and we gave that sum's delta function a Gaussian's standard deviation of 1 meV, which is four spacings of the lower half of the modes. The modes have Bose–Einstein statistics, and the structure is frozen at every temperature. Anharmonicity, the long free paths of sound waves, any electrons' heat and a film's interfaces are left out.", "known_error": "It usually reads low, and it failed its check on films. For about 55 bulk oxide glasses at room temperature, it gave a median 0.8 of the measured value, and 0.65 to 1.1 for eight in ten. About a quarter of those were measured as diffusivities, which we multiplied by our own heat capacities. For 19 oxide and nitride films the median was 0.8 too, but that range was 0.5 to 1.6, and it predicted the changes between one laboratory's films no better than assuming none. In–Zn and In–Ga–Zn oxides read 0.45 to 0.75, and no oxide of Hf or Zr could be checked. Other temperatures are nearly unchecked, and the cold values can be much lower still, as Si₃N₄'s was at 100 K.", "at_300_k_w_per_m_k": 0.789, "along_x_y_and_z_at_300_k_w_per_m_k": [0.755, 0.745, 0.865], "by_temperature_w_per_m_k": {"100 K": 0.47, "150 K": 0.603, "200 K": 0.689, "250 K": 0.748, "300 K": 0.789, "400 K": 0.839, "500 K": 0.866, "600 K": 0.882}}, "dielectric_response": {"method": "Perturbation theory in r²SCAN+rVV10 by our DFT code, on a shifted 2×2×2 mesh, with the ions' part from the harmonic modes at Γ. One soft mode can dominate that part in a cell.", "known_error": "These weren't themselves checked against measurements. In 356 oxide cells both constants were a median 2% above those of a method in VASP, whose static constant erred by about 25% against measured oxides. That one was 1.6 to 1.8 times too high for five of nine films with much La or Zr, and only 0.4 to 0.6 of the four highest measured constants, those of Nb₂O₅, SrTa₂O₆, LaLuO₃ and a bismuth borate.", "electronic_dielectric_constant": 3.79, "static_dielectric_constant": 11.6, "mean_born_charges_e": {"Ga": 2.86, "O": -1.99, "Zn": 2.11}}, "notes_on_the_results": {"remarks": ["1 of the 6 melts showed Bragg peaks at first, and ended amorphous only when cooled again, faster."]}, "run_times": ["r²SCAN+rVV10 relaxation, perturbation theory with a field and Allen–Feldman sums in our DFT code (96 atoms): 564 s on 16 vCPUs (AMD EPYC)."]}